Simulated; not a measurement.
{"film": "amorphous In₂O₃", "defect": "an oxygen vacancy", "method": "Plane-wave PAW DFT in VASP 6.6.1, with the potentials In_d, Ga_d_GW, Zn, O and H, at 450 eV, in a periodic amorphous cell of about 72 metal atoms, made self-consistent at the one k-point (¼, ¼, ¼). Each run begins with a rough one in PBEsol, which in a charged cell gives a BRMIX warning, as it starts from neutral atoms. Every run is a single point at a structure that r²SCAN relaxed in our DFT code, in a cell that a learned potential had quenched. A defect's structure is a minimum from a search about one site. It needn't be the lowest there, nor its charge the stable one. The cell has one defect for about 100 O, and a uniform background cancels any charge. Its O are matched to the perfect film's by the least movement, which also names any vacant site, and a distance from the defect is from the nearest of that site and its H. r²SCAN and LAK are meta-GGAs, and HSE06 is a screened hybrid. A quadrupole coupling, as NMR sees it, is C_Q = eQV_zz/h, where V_zz is the largest principal value in size of the electric field gradient at the nucleus, with the atoms at rest and no spin. η is that tensor's asymmetry, from 0 to 1, and near 1 the sign of C_Q means little. Q is 2.85783 for ²H, −25.58 for ¹⁷O, 772 for ¹¹⁵In, 107 for ⁷¹Ga and 122 for ⁶⁷Zn, in mb (Pyykkö, Mol. Phys. 116, 1328, 2018), the last good to 8%. The cores are frozen, so their polarisation is left out. The atoms described are any H, any hydroxyl's O, the nearest metal to any H on metal and, where electrons are trapped, the nearby metal or pair of metals whose spheres gain most s electrons in r²SCAN. Beside an H, those must also match the metals that hold the electrons in our DFT code. If that leaves no O or no metal, the most changed one is added, which is that within 4 Å whose 1s level the defect moves most, up or down. In, Ga and Zn count as bonded to O within 2.65, 2.35 and 2.5 Å, and to H within 2.45, 2.2 and 2.25, and H to O within 1.3.", "film's_making": "The film is modelled by 7 cubic, periodic and stoichiometric cells of 180 atoms, with no surface and no hydrogen of their own. A learned potential cooled each from a melt, at 30 K/ps from 1,900 to 700 K, at no pressure. Most compositions were cooled more slowly, but those like this one then tend to crystallise. 5 more of this film's cells were dropped for beginning to crystallise. r²SCAN relaxed the cells to zero pressure, though a cube keeps a shear stress of about 1 GPa, and aged them: it put a vacancy (neutral, and +2) or a proton at each O, or a hydride beside each metal atom, relaxed, undid that and relaxed again, and kept any form that was over 0.04 eV lower with no O–O or metal–metal bond. A wider search can still find lower ones. A sputtered or ALD film isn't made so, and its structure may differ.", "known_errors": "Against PySCF's r²SCAN with all electrons in 11 small molecules, the gradients at In, Ga and Zn were on average 10 to 12% too small with the usual potentials, and 2 to 4% with semicore ones, which free the next s and p shells. With either they were about 4% too small at O, and 3% too large at H. In four cells of amorphous InGaZnO₄, semicore potentials raised In's by 10%, Ga's by 9% and Zn's by 4%. No value here is corrected for that. In five defects' cells with the usual potentials, a cutoff of 600 eV or four k-points moved an element's in r²SCAN by under 1% on average. No larger cell was tried, and no second code has repeated a film.", "lab_check": "Against seven measured couplings of Zn, Ga and O in crystalline oxides and hydroxides, r²SCAN's median miss was 20%, which misses our bar of 15%, LAK's 20% and HSE06's 18%. r²SCAN's were 20 to 26% too small at three Ga, 43% at the one Zn, and up to 17% too large at three O. With semicore potentials, which we tried afterwards, its median miss was 18%. We found none at In or H, or in a film.", "series": "Quadrupole couplings: oxygen vacancies in amorphous In₂O₃", "cell": {"name": "cell 5, site 125, from a later search", "atoms_with_no_defect": "In72 O108", "side_Å": 13.43, "film's_density_g/cm³": 6.77}, "charge": "+2", "metals_about_the_vacant_site_in_the_perfect_film": "In3", "atoms_within_4_Å_of_the_defect_or_described_below,_by_their_numbers_in_this_cell,_xyz_in_Å": "the vacant site: 0.00 0.00 0.00; O 149: -1.56 -0.32 -0.60; In 30: -1.16 1.48 0.74; In 61: -0.08 -1.30 -1.64; O 143: 0.93 1.79 0.90; In 8: 2.07 0.06 0.83; O 100: 1.93 -1.15 -0.86; O 115: 1.13 -1.49 2.09; O 168: -1.45 0.37 2.56; O 90: -1.74 2.45 -1.15; In 10: -2.97 -0.87 1.32; O 125: 0.60 2.06 -2.64; O 146: 0.12 -3.32 -0.80; O 157: -1.76 -2.51 1.65; In 59: 0.15 -3.29 1.36; O 142: -3.42 1.08 0.58; O 139: 0.53 -0.73 -3.54; In 49: 0.09 -0.54 3.68; In 39: -3.21 0.97 -1.65", "nuclei": [{"nucleus": "¹⁷O of atom 143", "is": "the most changed O within 4 Å", "neighbours_(and_how_many_O_each_metal_has)": "In at 2.07 Å (5 O), In at 2.12 Å (6 O), In at 2.15 Å (6 O)", "from_the_defect_Å": 2.21, "in_the_perfect_film": "In at 2.10 Å (6 O), In at 2.24 Å (6 O), In at 2.31 Å (6 O), In at 2.31 Å (6 O)", "moved_from_there_Å": 0.68, "in_the_perfect_film_in_r²SCAN": {"C_Q_MHz": 3.56, "η": 0.47}, "C_Q_MHz": {"r²SCAN": 5.23, "LAK": 4.73, "HSE06": 5.57}, "η": {"r²SCAN": 0.47, "LAK": 0.5, "HSE06": 0.46}}, {"nucleus": "¹¹⁵In of atom 8", "is": "the most changed metal within 4 Å", "neighbours": "O at 2.07, 2.08, 2.12, 2.17 and 2.21 Å; nearest metal In at 3.12 Å", "from_the_defect_Å": 2.23, "in_the_perfect_film": "O at 2.08, 2.15, 2.18, 2.19, 2.24 and 2.27 Å; nearest metal In at 3.17 Å", "moved_from_there_Å": 0.16, "in_the_perfect_film_in_r²SCAN": {"C_Q_MHz": -189, "η": 0.47}, "C_Q_MHz": {"r²SCAN": -147, "LAK": -145, "HSE06": -155}, "η": {"r²SCAN": 0.2, "LAK": 0.2, "HSE06": 0.18}}], "other_atoms_within_4_Å": {"columns": "the atom (and its neighbours), its distance from the defect in Å, C_Q in MHz in the perfect film in r²SCAN, the same here in r²SCAN, LAK and HSE06, and η here in r²SCAN", "rows": ["O 149 (In4) 1.70 -3.21 -2.86 -2.56 -3.13 0.88", "In 30 (6 O) 2.03 -184 142 141 151 0.33", "In 61 (5 O) 2.10 209 -176 -174 -188 0.74", "O 100 (In4, was In3) 2.40 4.06 4.51 4.16 4.75 0.20", "O 115 (In4) 2.80 -1.41 1.03 1.03 1.04 0.59", "O 168 (In4) 2.96 -3.03 -3.85 -3.63 -4.05 0.62", "O 90 (In4) 3.22 -3.40 -2.75 -2.60 -2.88 0.91", "In 10 (6 O) 3.37 -262 -233 -232 -245 0.87", "O 125 (In3) 3.40 4.92 4.66 4.39 4.82 0.40", "O 146 (In4) 3.42 -0.53 -1.11 -1.15 -1.09 0.41", "O 157 (In3) 3.48 5.34 5.54 5.17 5.82 0.29", "In 59 (6 O) 3.56 138 -154 -154 -163 0.86", "O 142 (In4) 3.63 -1.20 -1.53 -1.39 -1.65 0.11", "O 139 (In3) 3.65 4.76 4.25 3.82 4.57 0.48", "In 49 (5 O) 3.72 125 -112 -112 -118 0.89", "In 39 (6 O) 3.73 202 -225 -224 -238 0.81"]}, "run_times": ["r²SCAN ground state, with core levels and field gradients, in VASP, 2 runs (179 to 180 atoms): 654 to 911 s each on 16 vCPUs (AMD EPYC, Intel Xeon).", "LAK ground state, with core levels and field gradients, in VASP (179 atoms): 859 s on 16 vCPUs (AMD EPYC).", "HSE06 ground state, with core levels and field gradients, in VASP (179 atoms): 2,853 s on 16 vCPUs (AMD EPYC)."]}